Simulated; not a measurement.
{"title": "Diffusion of Mg through ε-TaN, by Ta vacancies", "series": ["Guests in ε-TaN, on the Ta site", "Mg in conducting nitrides, on a metal's site"], "method": "Plane-wave PAW DFT in our DFT code, in a neutral periodic cell of the ideal crystal, of fixed size, at 0 K, with no zero-point energy or spin–orbit coupling. The learned potential PET-OMat-S 1.0 proposed starting structures, and gives none of the values. r²SCAN relaxed them with quicker settings: a 2×2×2 k-mesh, a smearing of 0.2 eV, coarser grids, larger cores for a host's late metals, and plane waves that fade out around 390 eV. r²SCAN's energies are single points at those structures, on a 5×4×4 mesh (interpolated from a coarser one) with that cutoff at 510 eV and a search for lower electronic and magnetic states, and are extrapolated from a smearing of 0.1 eV to none. PBEsol, RPBE and optB86b-vdW gave single points on the coarse mesh, with spin only where r²SCAN has moments and with those structures stretched to each one's own lattice, and take r²SCAN's correction for the mesh. Tantalum has 13 valence electrons.", "search": "The potential found 29 forms and tried 119 paths between them. r²SCAN then made 21 relaxations, screened the saddles that could matter by single points, and made 11 climbing-image elastic bands, from bent starts. No saddle's vibrations were calculated. The search allows one vacancy, within 6.1 Å of the guest, and at most one host atom on a wrong site, so it leaves out clusters of vacancies. This is diffusion through the perfect lattice, while in a real film grain boundaries are often much faster.", "definitions": "The migration barrier is the highest saddle of the lowest path found on which the guest can travel without end, over the defect's lowest form. The pair has to travel as a whole, so the vacancy must also get round the guest, or leave it and come back. A binding energy is positive where the two attract. The activation energies are the highest saddle over the lone guest on its site, with and without the cost of making the vacancy, and hold at low temperature while few guests are paired. But where a vacancy costs less than the binding energy, most guests on these sites are paired in equilibrium, so the one with equilibrium vacancies counts from the pair, and equals the migration barrier. Clusters aren't allowed for. A guest that prefers another sort of site has to pay that difference too. A removed host atom goes to a reservoir at either of two limits. Each is where the host meets that pure element (body-centred cubic Ta; N₂ gas) or, if that comes first, where the other element's vacancies cost nothing. Each method has its own limits, which are named as in r²SCAN. These are outer bounds, which ignore antisites, the host's other compounds and any that the guest would form. A relaxation volume is by how much the defect would swell the crystal at a fixed shape (which the bulk modulus also assumes), and directions are on the conventional cell's three axes.", "known_errors": "Against measurements, the main method's activation energies with equilibrium vacancies, taken at a pure element's chemical potential or midway between the two and not at these records' narrower limits, were 51% off on average (2.25 eV, and at worst 101% too high, for Mo in MoSi₂) for 10 cases in TiC, ZrC, NbC, NiAl, MoSi₂, TiSi₂, CoSi₂ and TiN, and 9 were too high. That misses our mark for the values. The other functionals erred alike. The cell's size and the search's limits explain a part. The rest, which wasn't tested, is probably that real samples are off stoichiometry, and diffuse by clusters of defects or along boundaries. So diffusion in a real film may be many decades faster. The barrier wasn't checked apart from the other terms. In tests, a final mesh 1.6 times as dense moved 9 barriers by 0.01 eV on average (0.4% of their size, and 0.03 eV at most), and 21 vacancies' formation energies by 0.03 eV on average (1.4% of their size, and 0.13 eV at most). Cells of twice the size moved 14 barriers by 0.09 eV on average (3.0% of their size, and 0.39 eV at most), and 12 vacancies' formation energies by 0.07 eV on average (2.3% of their size, and 0.29 eV at most). VASP in our DFT code's place moved 7 barriers by 0.01 eV on average (0.3% of their size, and 0.02 eV at most), and 4 vacancies' formation energies by 0.01 eV on average (0.3% of their size, and 0.02 eV at most). The search can miss a lower path or form. Of 53 routes that a test searched again, twice as hard and with other potentials, 4 ended with a saddle or a resting form over 0.1 eV lower, and 2 with one that much higher, by up to 23% of the barrier. Binding energies are less sure in proportion. The denser mesh moved 7 of them by 0.03 eV on average (9% of their size, and 0.06 eV at most), and the larger cells moved 10 by 0.04 eV (10%, and 0.14 eV at most).", "host": {"name": "ε-TaN", "structure": "the hexagonal ε phase", "space_group": "P-62m (189)", "r²SCAN lattice constants, Å": [5.201, 5.201, 2.909], "r²SCAN bulk modulus, GPa": 324, "supercell": "270 sites, at least 14.55 Å from their images", "formation energy, eV per atom": {"r²SCAN": -1.35, "PBEsol": -1.34, "RPBE": -0.98, "optB86b-vdW": -1.34}, "r²SCAN mean Bader charges, e": {"Ta": 1.72, "N": -1.72}, "r²SCAN chemical potentials, in eV from the pure elements'": {"Ta-rich": {"Ta": 0.0, "N": -2.7}, "N-rich": {"Ta": -2.7, "N": 0.0}}}, "values": {"migration barrier, eV": {"r²SCAN": 3.94, "PBEsol": 4.04, "RPBE": 3.74, "optB86b-vdW": 3.91}, "vacancy's formation energy, eV": {"against pure Ta": {"r²SCAN": 2.78, "PBEsol": 2.95, "RPBE": 2.15, "optB86b-vdW": 2.82}, "Ta-rich": {"r²SCAN": 2.78, "PBEsol": 2.95, "RPBE": 2.15, "optB86b-vdW": 2.82}, "N-rich": {"r²SCAN": 0.08, "PBEsol": 0.26, "RPBE": 0.19, "optB86b-vdW": 0.14}}, "activation energy with equilibrium vacancies, eV": {"Ta-rich": {"r²SCAN": 7.22, "PBEsol": 7.43, "RPBE": 6.31, "optB86b-vdW": 7.17}, "N-rich": {"r²SCAN": 4.52, "PBEsol": 4.74, "RPBE": 4.34, "optB86b-vdW": 4.48}}, "binding energy of the lowest pair, eV": {"r²SCAN": -0.5, "PBEsol": -0.44, "RPBE": -0.42, "optB86b-vdW": -0.44}, "activation energy at a fixed concentration of vacancies, eV": {"r²SCAN": 4.44, "PBEsol": 4.48, "RPBE": 4.16, "optB86b-vdW": 4.35}, "the path's highest hop that moves the guest": {"in which": "the guest moves 2.63 Å", "its top over the lowest pair, eV": {"r²SCAN": 1.61, "PBEsol": 1.61, "RPBE": 1.42, "optB86b-vdW": 1.57}}, "directions": "That barrier is for travel within the (0 0 1) plane or any equivalent. A vacancy that goes further than 6.1 Å from the guest wasn't tried, and might open more directions at that barrier.", "migration barrier in all three dimensions (an upper bound), eV": {"r²SCAN": 4.16, "PBEsol": 4.26, "RPBE": 3.93, "optB86b-vdW": 4.11}, "agreement": "r²SCAN, PBEsol, RPBE and optB86b-vdW put the migration barrier from 3.74 to 4.04 eV, a spread of 8% of r²SCAN's value."}, "rates": {"about": "Each is log₁₀ of a rate in s⁻¹, as ν exp(−E/kT) with that functional's energy. ν is 3.5 THz, the frequency in a sine-shaped well of the limiting hop's r²SCAN height, length and mass. That leaves out the entropy and the number of equivalent hops, which can add two or more decades, and an error of 0.1 eV is 0.75 decades at 400 °C.", "one pair's passages over the highest saddle": {"100 °C": {"r²SCAN": -40.6, "PBEsol": -42.0, "RPBE": -38.0, "optB86b-vdW": -40.2}, "400 °C": {"r²SCAN": -16.9, "PBEsol": -17.7, "RPBE": -15.4, "optB86b-vdW": -16.7}, "800 °C": {"r²SCAN": -5.9, "PBEsol": -6.4, "RPBE": -5.0, "optB86b-vdW": -5.8}}}, "the lowest form, in r²SCAN": {"form": "The guest is on a site of Ta, 0.02 Å from its centre. Empty site: Ta (5.9 Å from the guest).", "guest's nearest atoms' distances, Å": {"N": [2.19, 2.19, 2.19, 2.2, 2.2, 2.21]}, "guest's Bader charge, e": 1.73, "guest's Bader volume, Å³": 4.5, "guest's moment, μB": 0.0, "relaxation volume, Å³": -4.2, "atoms around the guest (x y z from it, Å)": "N 1.60 0.27 -1.47; N -1.03 1.23 1.49; N -0.55 -1.53 -1.47; N 1.60 0.27 1.48; N -0.55 -1.53 1.48; N -1.05 1.25 -1.49; Ta 0.00 0.00 -2.87; Ta 0.01 -0.01 2.88; Ta -2.58 1.47 0.00; Ta 2.58 1.48 0.00; Ta 0.00 -2.98 0.00; Ta -0.01 2.98 1.46; Ta -2.58 -1.51 -1.44; Ta -2.58 -1.52 1.45; Ta 2.60 -1.50 -1.44; Ta 2.60 -1.50 1.45; Ta -0.02 3.01 -1.44"}, "the highest saddle, in r²SCAN": {"on a hop in which": "an atom of Ta moves 2.86 Å", "that atom's nearest atoms' distances, Å": {"N": [1.92, 1.92, 2.45, 2.45]}, "guest's nearest atoms' distances, Å": {"N": [2.1, 2.1, 2.26, 2.26, 2.29, 2.29]}, "guest's Bader charge, e": 1.73, "guest's Bader volume, Å³": 4.7, "guest's moment, μB": 0.0, "relaxation volume, Å³": 0.2, "atoms around the guest (x y z from it, Å)": "N -0.54 -1.29 1.57; N -0.54 -1.29 -1.57; N 1.64 0.46 1.48; N 1.64 0.46 -1.48; N -1.00 1.43 1.47; N -1.00 1.43 -1.48; Ta 0.04 0.20 2.89; Ta 0.04 0.20 -2.89; Ta -2.52 1.68 0.00; Ta 2.62 1.66 0.00; Ta -2.51 -1.32 1.46; Ta -2.51 -1.32 -1.46; Ta 2.67 -1.27 1.47; Ta 2.67 -1.27 -1.47; Ta 0.03 3.18 1.45; Ta 0.03 3.18 -1.45"}, "path": {"about": "Energies here are r²SCAN's with the quicker settings, over form A, which is the lowest with the final ones. These hops can be repeated without end, and each round advances the guest by 2.6 Å along [0 1 0] on average.", "forms": {"A": {"energy, eV": 0.0, "form": "The guest is on a site of Ta, 0.02 Å from its centre. Empty site: Ta (5.9 Å from the guest)."}, "B": {"energy, eV": 0.01, "form": "The guest is on a site of Ta, 0.01 Å from its centre. Empty site: Ta (6.0 Å from the guest)."}, "C": {"energy, eV": 0.13, "form": "The guest is on a site of Ta, 0.03 Å from its centre. Empty site: Ta (5.2 Å from the guest)."}, "D": {"energy, eV": 0.49, "form": "The guest is on a site of Ta, 0.2 Å from its centre. Empty site: Ta (2.8 Å from the guest)."}, "E": {"energy, eV": 0.13, "form": "The guest is on a site of Ta, 0.01 Å from its centre. Empty site: Ta (5.2 Å from the guest)."}}, "hops": [{"from": "B", "to": "C", "in which": "an atom of Ta moves 2.83 Å", "top, eV": 3.51}, {"from": "C", "to": "D", "in which": "an atom of Ta moves 2.86 Å", "top, eV": 3.7}, {"from": "D", "to": "D", "in which": "the guest moves 2.63 Å", "top, eV": 1.62}, {"from": "D", "to": "E", "in which": "an atom of Ta moves 2.86 Å", "top, eV": 3.92}, {"from": "E", "to": "B", "in which": "an atom of Ta moves 2.85 Å", "top, eV": 3.49}]}, "run_times": ["r²SCAN relaxation of the perfect supercell, in our DFT code (270 atoms): 568 s on 16 vCPUs (AMD EPYC).", "r²SCAN single points at the full cutoff, on the fine mesh with a search for lower electronic states, and on the coarse mesh, in our DFT code, 2 runs (269 to 270 atoms): 63 to 91 s each on one H200.", "single points in PBEsol, RPBE, optB86b-vdW, in our DFT code, 2 runs (269 to 270 atoms): 1,193 to 1,600 s each on 8 vCPUs (AMD EPYC, Intel Xeon).", "relaxations of a reference crystal or molecule in each functional, in our DFT code, 8 runs (1 to 6 atoms): 5 to 84 s each on 8 vCPUs (AMD EPYC, Intel Xeon).", "a search for forms and paths with the learned potential PET-OMat-S 1.0, which only proposes structures (269 atoms): 2,646 s on 8 vCPUs (Intel Xeon).", "a stretch of the search for the lowest path, which is many r²SCAN relaxations and elastic bands, in our DFT code (269 atoms): 1,104 s on one H100.", "r²SCAN single points at the full cutoff, on the fine mesh with a search for lower electronic states, and on the coarse mesh, in our DFT code, 10 runs (269 to 270 atoms): 80 to 188 s each on one H100.", "single points in PBEsol, RPBE, optB86b-vdW, in our DFT code, 2 runs (269 to 270 atoms): 22 to 272 s each on one H100.", "a search for single sites' forms with the learned potential PET-OMat-S 1.0, which only proposes structures, 2 runs (269 to 270 atoms): 322 to 2,452 s each on 4 vCPUs (AMD EPYC, Intel Xeon).", "r²SCAN relaxations of one site, in our DFT code, 2 runs (269 to 270 atoms): 1,293 to 1,953 s each on 8 vCPUs (AMD EPYC, Intel Xeon)."]}